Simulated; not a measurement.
{"material": "amorphous SiO₂/largely crystalline HfO₂ with an oxide layer of 50% Po and 50% Ti", "family": "dipole layers between amorphous silica and largely crystalline hafnia", "design": {"dopant": "Po", "codopant": "Ti", "share": 50}, "added_cations_1e14_per_cm2": {"Po": 3.63, "Ti": 3.63}, "method": "Learned potentials made this structure. NEP89 quenched the two films, and PET-MAD relaxed them, and then, with every mass set to 25 u, melted the middle of the stack at 5000 K, held it at 3200 K for 4.5 ps, cooled it to 1400 K in 9 ps and then to 100 K, and relaxed it. r²SCAN at 500 eV (PAW, Γ point, dipole correction) then relaxed it for up to 12 steps, towards 0.12 eV/Å. Atoms tagged 0 stayed where the potentials put them, and those tagged 2 moved as one body. The undoped stacks' and crystalline oxides' values were calculated beforehand in the DFT code, with the same PAW files. A threshold shift is the vacuum step of a blank, which is the same stack with a layer of HfO₂, less this stack's.", "check_against_measurements": "This method missed its check: for six elements, differences between mean shifts were 0.32 V off, where 0.25 was allowed and predicting no change gives 0.44. That supports a large change's direction, and not its size. The other quantities are unchecked. No measured shift was compared for Po. Measured with Ti alone, in other stacks: about +0.25 V for 1 nm of its oxide (Maeng et al., Applied Physics Letters 96, 082905, 2010).", "limits": "There is no silicon channel, gate metal or fixed charge, and the layer was put at the interface by hand. The potentials have no explicit long-range electrostatics. PET-MAD's energies favour large dipoles more than r²SCAN's do, so it probably exaggerates differences between layers. The slab's free faces can set its gap. The melt's height is fixed by an assumed volume for each oxide, which the added thickness mostly repeats.", "note": "This is one small glass. Its step scatters from glass to glass by 0.6 to 1.2 V, depending on the layer, so only the mean of many is a prediction. A state's shares are as the DFT code divides it among the atoms, and another division would give other shares.", "zero_of_the_shifts": "The blank only adds HfO₂ to HfO₂, which should shift nothing, yet its vacuum step lies 0.26 ± 0.05 V from that of the stack with no layer, for an unknown cause. So the zero of these shifts is unsure by about that much, and those from the blank were mostly more negative than the measured ones.", "threshold_shift_of_all_cells_V": {"mean": -0.823, "standard_error": 0.069, "cells": 125, "mean_from_the_stack_with_no_layer": -0.55}, "r2SCAN": {"vacuum_step_hafnia_less_silica_eV": -1.1, "slab_gap_eV": 3.423, "highest_filled_state_shares": {"Si": 0.0, "O": 0.96, "Hf": 0.04, "Po": 0.0, "Ti": 0.0}, "lowest_empty_state_shares": {"Si": 0.0, "O": 0.24, "Hf": 0.04, "Po": 0.09, "Ti": 0.63}, "threshold_shift_V": 0.139, "largest_force_left_eV_per_angstrom": 0.203, "dopants": {"Po": {"effective_coordination_number": 3.32, "oxygen_bond_angstrom": 2.033, "share_of_its_oxygens_on_Si": 0.33, "share_of_its_oxygens_on_Hf": 0.25}, "Ti": {"effective_coordination_number": 4.28, "oxygen_bond_angstrom": 1.85, "share_of_its_oxygens_on_Si": 0.33, "share_of_its_oxygens_on_Hf": 0.56}}, "Si_O_Si_bridges": 41, "oxygens_on_one_Si": 14, "O_O_bonds": 0}, "structure_from_the_learned_potentials": {"cell_angstrom": [10.5, 10.5, 29.0], "elements": "Si O Si O O Si Si O Si O O O O Si O Si O O O O Si O Si O O Si Si Si O O O O Si O O Si O O O Si O O O Si O Si O O O O O O O Si Si O O O O O O O Si Si Si O Si O O Si O O Hf Hf Hf Hf Hf O O O Hf Hf O Hf Hf O O O O O O Hf O O O O O O Hf Hf O Hf O O O O O O Hf O O O Hf O Hf O Hf Hf O O O O O Hf O Hf O O O O O Hf Hf O Hf Hf O O O O O O O O O O Po O O Ti Po O O Ti O Po O Ti O O Po O O Ti O O O O", "tags": "111100101001000000000101111000010101001010100010101100110001111111110011222122222111221121121212111112121112121222121121221212121221122121112122111111111111111111111111", "positions_angstrom": [[7.35, 4.827, 8.933], [4.116, 3.617, 17.71], [0.786, 1.601, 11.167], [2.29, 1.189, 11.654], [0.617, 8.298, 5.596], [5.634, 7.336, 8.276], [5.964, 4.614, 11.498], [6.863, 6.361, 8.726], [0.025, 7.714, 11.084], [8.092, 10.269, 7.672], [0.619, 5.64, 5.731], [4.804, 7.634, 9.63], [3.835, 1.949, 5.105], [0.667, 4.243, 6.562], [4.625, 6.351, 7.45], [8.202, 0.136, 6.078], [4.425, 3.103, 7.347], [7.179, 9.641, 5.266], [0.771, 4.534, 8.16], [8.822, 2.155, 8.306], [4.677, 1.736, 8.185], [8.825, 4.792, 9.598], [8.435, 2.931, 6.939], [2.715, 9.99, 9.696], [6.31, 4.114, 9.975], [3.838, 6.576, 10.422], [3.471, 0.608, 10.64], [1.352, 7.004, 6.192], [7.817, 1.752, 5.955], [5.42, 7.312, 5.104], [9.778, 3.491, 6.239], [0.376, 8.933, 10.122], [3.579, 0.453, 5.748], [6.84, 3.366, 17.99], [2.006, 3.444, 6.129], [5.859, 10.261, 12.616], [9.753, 10.49, 5.597], [1.272, 7.04, 7.825], [2.936, 7.478, 11.381], [5.799, 8.831, 5.67], [4.78, 0.07, 11.42], [2.869, 7.014, 5.643], [0.657, 3.226, 11.195], [7.788, 0.97, 8.72], [6.238, 1.427, 8.509], [0.658, 9.84, 6.093], [7.182, 5.639, 11.982], [2.009, 0.063, 5.539], [0.432, 6.314, 10.264], [0.725, 9.852, 7.702], [8.155, 0.492, 10.19], [10.041, 0.94, 12.048], [3.978, 0.544, 7.326], [3.627, 3.347, 5.951], [2.314, 7.329, 12.868], [0.618, 1.019, 9.667], [5.976, 8.555, 7.263], [4.214, 4.76, 5.352], [7.401, 4.099, 7.462], [0.741, 7.712, 12.551], [2.41, 5.816, 13.452], [3.933, 1.797, 9.629], [7.652, 4.229, 19.112], [1.324, 5.864, 8.94], [8.467, 1.193, 11.608], [4.655, 5.545, 11.348], [1.147, 10.039, 9.24], [8.937, 7.714, 11.38], [4.566, 9.791, 5.188], [4.319, 6.324, 5.848], [0.053, 1.155, 16.212], [2.838, 5.702, 9.473], [6.666, 4.365, 22.364], [9.253, 2.612, 23.463], [4.003, 9.614, 23.455], [2.321, 4.514, 18.27], [9.256, 9.611, 23.46], [8.107, 0.865, 23.888], [5.257, 6.113, 21.88], [2.535, 6.114, 22.075], [1.419, 4.365, 22.367], [2.35, 8.003, 18.444], [0.73, 9.44, 18.072], [1.707, 0.659, 17.347], [9.252, 6.11, 23.462], [5.297, 4.368, 23.839], [6.064, 6.122, 18.098], [5.326, 1.041, 17.958], [0.047, 7.867, 23.829], [4.562, 6.062, 15.63], [3.988, 8.101, 19.815], [1.42, 7.865, 22.359], [8.274, 7.325, 14.111], [8.105, 4.365, 23.891], [8.299, 2.81, 11.555], [0.046, 4.36, 23.836], [9.253, 0.733, 19.121], [1.044, 0.729, 20.295], [10.251, 6.242, 19.759], [5.535, 4.66, 16.605], [6.454, 1.075, 20.195], [6.668, 7.86, 22.36], [3.817, 1.206, 20.114], [2.532, 2.617, 22.079], [6.741, 9.389, 18.619], [0.859, 6.259, 18.181], [6.255, 8.671, 12.513], [0.008, 2.607, 21.881], [4.913, 2.717, 19.573], [7.787, 6.111, 22.069], [6.516, 7.456, 20.26], [5.254, 2.623, 21.879], [6.67, 0.865, 22.361], [2.532, 9.615, 22.067], [10.284, 9.615, 19.783], [5.296, 0.866, 23.828], [7.362, 0.78, 18.36], [4.747, 10.055, 19.586], [8.106, 7.858, 23.888], [1.452, 2.475, 18.258], [7.782, 2.616, 22.074], [2.856, 7.868, 23.886], [2.419, 7.897, 16.456], [4.003, 2.616, 23.465], [1.108, 7.877, 20.226], [1.417, 0.864, 22.361], [4.939, 9.102, 16.075], [2.856, 0.863, 23.886], [9.064, 7.978, 19.603], [0.005, 9.616, 21.875], [5.297, 7.865, 23.832], [4.917, 0.617, 15.925], [0.092, 2.434, 19.78], [2.856, 4.368, 23.896], [4.005, 6.115, 23.465], [4.846, 6.196, 19.787], [5.255, 9.61, 21.872], [3.766, 4.357, 20.04], [7.572, 0.487, 16.368], [6.446, 4.387, 20.229], [0.012, 6.11, 21.882], [10.377, 4.559, 13.831], [0.046, 0.86, 23.835], [7.779, 9.612, 22.078], [5.496, 2.693, 15.51], [5.846, 3.514, 12.65], [9.1, 0.479, 15.022], [3.152, 8.272, 13.835], [8.343, 2.34, 14.42], [3.888, 7.778, 15.481], [9.674, 7.146, 15.63], [10.235, 8.98, 15.342], [3.166, 9.923, 18.276], [7.551, 7.391, 12.52], [8.837, 3.27, 19.58], [9.514, 4.454, 11.55], [0.938, 4.381, 20.056], [6.755, 3.214, 14.302], [7.012, 4.718, 15.19], [3.001, 0.961, 15.94], [1.733, 4.1, 14.331], [7.358, 0.502, 12.54], [1.722, 4.561, 16.262], [7.399, 7.554, 18.633], [5.312, 0.342, 13.983], [8.264, 7.618, 16.956], [3.383, 6.214, 18.339], [8.452, 5.641, 18.909]]}, "structure_after_r2SCAN": {"cell_angstrom": [10.5, 10.5, 29.0], "elements": "Si O Si O O Si Si O Si O O O O Si O Si O O O O Si O Si O O Si Si Si O O O O Si O O Si O O O Si O O O Si O Si O O O O O O O Si Si O O O O O O O Si Si Si O Si O O Si O O Hf Hf Hf Hf Hf O O O Hf Hf O Hf Hf O O O O O O Hf O O O O O O Hf Hf O Hf O O O O O O Hf O O O Hf O Hf O Hf Hf O O O O O Hf O Hf O O O O O Hf Hf O Hf Hf O O O O O O O O O O Po O O Ti Po O O Ti O Po O Ti O O Po O O Ti O O O O", "tags": "111100101001000000000101111000010101001010100010101100110001111111110011222122222111221121121212111112121112121222121121221212121221122121112122111111111111111111111111", "positions_angstrom": [[7.306, 4.811, 8.943], [3.344, 3.785, 17.715], [0.659, 1.655, 11.141], [2.181, 1.289, 11.631], [0.617, 8.298, 5.596], [5.634, 7.336, 8.276], [5.822, 4.635, 11.457], [6.863, 6.361, 8.726], [-0.213, 7.718, 10.969], [8.092, 10.269, 7.672], [0.619, 5.64, 5.731], [4.756, 7.664, 9.607], [3.835, 1.949, 5.105], [0.667, 4.243, 6.562], [4.625, 6.351, 7.45], [8.202, 0.136, 6.078], [4.425, 3.103, 7.347], [7.179, 9.641, 5.266], [0.771, 4.534, 8.16], [8.822, 2.155, 8.306], [4.677, 1.736, 8.185], [8.742, 4.719, 9.659], [8.435, 2.931, 6.939], [2.596, 9.998, 9.762], [6.189, 4.136, 9.941], [3.75, 6.659, 10.425], [3.365, 0.646, 10.657], [1.352, 7.004, 6.192], [7.817, 1.752, 5.955], [5.42, 7.312, 5.104], [9.778, 3.491, 6.239], [0.174, 8.946, 10.039], [3.579, 0.453, 5.748], [6.083, 3.537, 17.999], [2.006, 3.444, 6.129], [5.706, 10.287, 12.69], [9.753, 10.49, 5.597], [1.272, 7.04, 7.825], [2.83, 7.54, 11.395], [5.799, 8.831, 5.67], [4.638, 0.088, 11.486], [2.869, 7.014, 5.643], [0.485, 3.264, 11.031], [7.788, 0.97, 8.72], [6.238, 1.427, 8.509], [0.658, 9.84, 6.093], [7.069, 5.573, 12.014], [2.009, 0.063, 5.539], [0.294, 6.33, 10.205], [0.725, 9.852, 7.702], [8.081, 0.515, 10.214], [9.922, 1.017, 12.06], [3.978, 0.544, 7.326], [3.627, 3.347, 5.951], [2.018, 7.319, 12.781], [0.502, 1.014, 9.666], [5.976, 8.555, 7.263], [4.214, 4.76, 5.352], [7.401, 4.099, 7.462], [0.49, 7.772, 12.425], [1.93, 5.762, 13.241], [3.904, 1.775, 9.618], [6.863, 4.407, 19.142], [1.262, 5.875, 8.946], [8.338, 1.226, 11.636], [4.578, 5.652, 11.357], [1.045, 10.045, 9.253], [8.7, 7.679, 11.269], [4.566, 9.791, 5.188], [4.319, 6.324, 5.848], [-0.616, 1.372, 16.334], [2.764, 5.743, 9.512], [5.817, 4.562, 22.367], [8.404, 2.809, 23.465], [3.154, 9.812, 23.458], [1.554, 4.688, 18.271], [8.406, 9.809, 23.463], [7.257, 1.063, 23.891], [4.408, 6.31, 21.882], [1.686, 6.311, 22.078], [0.57, 4.562, 22.369], [1.567, 8.208, 18.456], [0.004, 9.667, 18.092], [1.06, 0.878, 17.37], [8.403, 6.308, 23.465], [4.448, 4.565, 23.842], [5.262, 6.322, 18.078], [4.584, 1.214, 17.9], [-0.803, 8.064, 23.831], [3.672, 6.067, 15.652], [3.194, 8.284, 19.839], [0.57, 8.063, 22.362], [8.182, 7.162, 14.042], [7.256, 4.562, 23.893], [8.141, 2.837, 11.641], [-0.803, 4.558, 23.839], [8.479, 0.926, 19.13], [0.244, 0.932, 20.299], [9.444, 6.45, 19.758], [4.816, 4.786, 16.622], [5.615, 1.264, 20.198], [5.819, 8.057, 22.363], [2.998, 1.372, 20.048], [1.683, 2.814, 22.082], [5.976, 9.602, 18.638], [-0.003, 6.521, 18.13], [6.121, 8.698, 12.622], [-0.841, 2.804, 21.883], [4.089, 2.895, 19.592], [6.938, 6.308, 22.071], [5.712, 7.649, 20.24], [4.404, 2.82, 21.882], [5.82, 1.062, 22.364], [1.683, 9.813, 22.07], [9.503, 9.814, 19.779], [4.446, 1.064, 23.83], [6.591, 1.025, 18.392], [3.994, 10.213, 19.596], [7.257, 8.055, 23.891], [0.728, 2.679, 18.297], [6.932, 2.814, 22.077], [2.007, 8.066, 23.888], [1.628, 8.065, 16.438], [3.154, 2.814, 23.468], [0.305, 8.07, 20.224], [0.568, 1.062, 22.364], [4.224, 9.229, 16.142], [2.007, 1.06, 23.889], [8.269, 8.19, 19.576], [-0.844, 9.813, 21.878], [4.448, 8.062, 23.834], [4.291, 0.734, 15.892], [-0.697, 2.63, 19.778], [2.006, 4.565, 23.899], [3.155, 6.313, 23.467], [4.05, 6.384, 19.785], [4.406, 9.808, 21.875], [2.946, 4.537, 20.036], [6.902, 0.664, 16.436], [5.63, 4.578, 20.222], [-0.838, 6.307, 21.884], [10.297, 3.947, 13.731], [-0.803, 1.057, 23.837], [6.93, 9.809, 22.081], [4.761, 2.854, 15.476], [5.524, 3.513, 12.559], [8.457, 0.718, 15.127], [2.706, 8.261, 13.865], [7.711, 2.593, 14.613], [3.18, 7.868, 15.586], [9.184, 7.376, 15.888], [9.476, 9.235, 15.452], [2.459, 10.067, 18.244], [7.384, 7.361, 12.509], [8.013, 3.416, 19.621], [9.411, 4.412, 11.613], [0.105, 4.602, 20.03], [6.125, 3.379, 14.346], [6.263, 4.924, 15.209], [2.355, 1.136, 15.917], [1.609, 4.149, 14.465], [7.209, 0.529, 12.559], [1.021, 4.779, 16.248], [6.607, 7.767, 18.614], [5.129, 0.385, 14.053], [7.538, 7.752, 16.94], [2.568, 6.413, 18.366], [7.655, 5.815, 18.947]]}, "run_times": ["melt and quench of 2 cells with the learned potential PET-MAD, 64 runs (168 atoms): 2,137 to 4,847 s each on 4 vCPUs (AMD EPYC, Intel Xeon).", "r²SCAN relaxation, 127 runs (168 atoms): 443 to 2,405 s each on 16 vCPUs (AMD EPYC, Intel Xeon).", "HSE06 single point, 4 runs (168 atoms): 873 to 1,854 s each on 16 vCPUs (AMD EPYC, Intel Xeon)."]}